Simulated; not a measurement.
{"series": "recombinative desorption, as the site changes (reaction: Cl* + H* → HCl(g); crystal: Si₀.₇₅Ge₀.₂₅; face: (001)-2×1; cover of the other sites: H)", "what_changes": "the site", "about": "These values are gathered from the members' own records, and the series may have further members that aren't given here. A pair of members is compared in the methods that have both. The methods disagree on it if two put it in opposite orders, each by more than any stated margin, and it's otherwise too close to tell if one is within that margin. Signs are counted likewise. A percentage is null where the mean size is within the margin. Agreement between methods doesn't show that they're right.", "quantities": [{"quantity": "the largest rise on the whole way from the reactants to the products, any desorption included, in eV", "methods_and_checks": ["Plane-wave PAW DFT on slabs in the DFT code, with no zero-point terms. A learned potential proposed the structures, r²SCAN+rVV10 converged them, and any other method is a single point on those. This sort of step missed our check against measurements. Against 6 measured barriers to the desorption of H₂ from Si, Ge and diamond, and of HCl and HBr from Ge, with zero-point terms added and the lowest of our mechanisms for each, r²SCAN+rVV10 was off by 0.33 eV on average (15% of their mean size), and too high in 4. On the same structures the error was 0.34 eV (15%) in HSE06-D3(BJ), 0.43 eV (19%) in rev-vdW-DF2, 0.49 eV (21%) in RPBE. Of 8 differences over 0.3 eV between those cases, r²SCAN+rVV10 had the right sign in 8, and was off by 0.63 eV (39%) on average. Most of the references rest on desorption peaks with an assumed prefactor, and are uncertain by about 15%. The largest misses, on diamond, are each for one mechanism. RPBE has no dispersion term, so can put a state that dispersion binds, as it does a large adsorbed molecule, far too high. The methods' agreement is therefore also counted without it. A value “on a cluster” is a hybrid's on the slab, corrected to the named method on a cluster that is cut from it, and so isn't independent of that hybrid's."], "members": [{"member": "at neighbouring atoms of two dimers in one row (Si–Cl and Si–H)", "note": "Its own record lists a doubt. Its saddle is very loose, or another motion's.", "r²SCAN+rVV10": 3.21, "CCSD(T) on a cluster": 3.26, "HSE06-D3(BJ)": 3.18, "rev-vdW-DF2": 3.11, "RPBE": 2.9, "ωB97M-V on a cluster": 3.26}, {"member": "at the two atoms of one dimer (Si–Cl and Si–H)", "note": "No saddle was found.", "r²SCAN+rVV10": 3.04, "CCSD(T) on a cluster": 3.01, "HSE06-D3(BJ)": 2.98, "rev-vdW-DF2": 2.77, "RPBE": 2.46, "ωB97M-V": 3.16}], "agreement": {"margin": 0.03, "all methods but CCSD(T) on a cluster and RPBE and ωB97M-V on a cluster": {"on_each_member's_sign": {"agree": 2, "disagree": 0}, "on_each_pair's_order": {"agree": 1, "disagree": 0}}, "all methods": {"on_each_member's_sign": {"agree": 2, "disagree": 0}, "on_each_pair's_order": {"agree": 1, "disagree": 0}}, "HSE06-D3(BJ) against r²SCAN+rVV10": {"on_each_member's_sign": {"agree": 2, "disagree": 0}, "on_each_pair's_order": {"agree": 1, "disagree": 0}, "mean_difference": -0.045, "mean_absolute_difference_as_percent_of_the_mean_size": 1.4, "mean_absolute_difference_in_changes_between_members_as_percent_of_their_mean_size": 17.6}, "rev-vdW-DF2 against r²SCAN+rVV10": {"on_each_member's_sign": {"agree": 2, "disagree": 0}, "on_each_pair's_order": {"agree": 1, "disagree": 0}, "mean_difference": -0.185, "mean_absolute_difference_as_percent_of_the_mean_size": 5.9, "mean_absolute_difference_in_changes_between_members_as_percent_of_their_mean_size": 100.0}, "CCSD(T) on a cluster against r²SCAN+rVV10": {"on_each_member's_sign": {"agree": 2, "disagree": 0}, "on_each_pair's_order": {"agree": 1, "disagree": 0}, "mean_difference": 0.01, "mean_absolute_difference_as_percent_of_the_mean_size": 1.3, "mean_absolute_difference_in_changes_between_members_as_percent_of_their_mean_size": 47.1}, "RPBE against r²SCAN+rVV10": {"on_each_member's_sign": {"agree": 2, "disagree": 0}, "on_each_pair's_order": {"agree": 1, "disagree": 0}, "mean_difference": -0.445, "mean_absolute_difference_as_percent_of_the_mean_size": 14.2, "mean_absolute_difference_in_changes_between_members_as_percent_of_their_mean_size": 158.8}}}, {"quantity": "the reaction energy, in eV", "methods_and_checks": ["Plane-wave PAW DFT on slabs in the DFT code, with no zero-point terms. A learned potential proposed the structures, r²SCAN+rVV10 converged them, and any other method is a single point on those. This sort of step missed our check against measurements. Against 6 measured barriers to the desorption of H₂ from Si, Ge and diamond, and of HCl and HBr from Ge, with zero-point terms added and the lowest of our mechanisms for each, r²SCAN+rVV10 was off by 0.33 eV on average (15% of their mean size), and too high in 4. On the same structures the error was 0.34 eV (15%) in HSE06-D3(BJ), 0.43 eV (19%) in rev-vdW-DF2, 0.49 eV (21%) in RPBE. Of 8 differences over 0.3 eV between those cases, r²SCAN+rVV10 had the right sign in 8, and was off by 0.63 eV (39%) on average. Most of the references rest on desorption peaks with an assumed prefactor, and are uncertain by about 15%. The largest misses, on diamond, are each for one mechanism. RPBE has no dispersion term, so can put a state that dispersion binds, as it does a large adsorbed molecule, far too high. The methods' agreement is therefore also counted without it. A value “on a cluster” is a hybrid's on the slab, corrected to the named method on a cluster that is cut from it, and so isn't independent of that hybrid's."], "members": [{"member": "at neighbouring atoms of two dimers in one row (Si–Cl and Si–H)", "note": "Its own record lists a doubt.", "r²SCAN+rVV10": 3.19, "HSE06-D3(BJ)": 3.18, "rev-vdW-DF2": 3.11, "RPBE": 2.77}, {"member": "at the two atoms of one dimer (Si–Cl and Si–H)", "r²SCAN+rVV10": 3.04, "CCSD(T) on a cluster": 3.01, "HSE06-D3(BJ)": 2.98, "rev-vdW-DF2": 2.77, "RPBE": 2.46, "ωB97M-V": 3.16}], "agreement": {"margin": 0.03, "all methods but RPBE and CCSD(T) on a cluster": {"on_each_member's_sign": {"agree": 2, "disagree": 0}, "on_each_pair's_order": {"agree": 1, "disagree": 0}}, "all methods": {"on_each_member's_sign": {"agree": 2, "disagree": 0}, "on_each_pair's_order": {"agree": 1, "disagree": 0}}, "HSE06-D3(BJ) against r²SCAN+rVV10": {"on_each_member's_sign": {"agree": 2, "disagree": 0}, "on_each_pair's_order": {"agree": 1, "disagree": 0}, "mean_difference": -0.035, "mean_absolute_difference_as_percent_of_the_mean_size": 1.1, "mean_absolute_difference_in_changes_between_members_as_percent_of_their_mean_size": 33.3}, "rev-vdW-DF2 against r²SCAN+rVV10": {"on_each_member's_sign": {"agree": 2, "disagree": 0}, "on_each_pair's_order": {"agree": 1, "disagree": 0}, "mean_difference": -0.175, "mean_absolute_difference_as_percent_of_the_mean_size": 5.6, "mean_absolute_difference_in_changes_between_members_as_percent_of_their_mean_size": 126.7}, "RPBE against r²SCAN+rVV10": {"on_each_member's_sign": {"agree": 2, "disagree": 0}, "on_each_pair's_order": {"agree": 1, "disagree": 0}, "mean_difference": -0.5, "mean_absolute_difference_as_percent_of_the_mean_size": 16.1, "mean_absolute_difference_in_changes_between_members_as_percent_of_their_mean_size": 106.7}}}]}